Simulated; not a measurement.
{"formula": "ZrI2", "space_group": "P-1", "property": "effective masses", "method": {"name": "r²SCAN+rVV10 without spin–orbit coupling or phonons, as the bare bands' conductivity masses, averaged over each edge's carriers at 300 K", "program": "The DFT code and BoltzTraP2 26.3.1"}, "notes": ["A carrier's mass is the harmonic mean over directions.", "The distance to the next band is the least at one k-point, among the states within 0.1 eV of the edge.", "The moments are held in their order, which a real crystal may have lost at 300 K. Another order, even of nearly the same energy, can halve or double a heavy mass.", "Coordinates of k are in the reciprocal axes of the conventional cell.", "The remaining notes are on the crystal's structure and ground state.", "Without a U, the gap in r²SCAN+rVV10 of a compound with moments on an open d shell can be several times too narrow.", "r²SCAN+rVV10 can choose the wrong magnetic order, or give one to a crystal that really has none."], "caution": "Some of these results are doubtful; see the notes after them.", "values": {"electron_mass_mₑ": 4.1, "electron_masses_by_direction_mₑ": {"at 5° from [111]": 2.0, "at 12° from [10−1]": 8.1, "at 19° from [01−1]": 9.8}, "electron_mass_within_layers_mₑ": 5.6, "electron_density_of_states_mass_mₑ": 5.6, "effective_density_of_conduction_states_at_300_K_per_cm3": 3.3e+20, "conduction_bottom_at": "zone-boundary point k = (0.5, 0, 0)", "distance_to_the_next_conduction_band_of_its_spin_eV": 0.02, "hole_mass_mₑ": 8.0, "hole_masses_by_direction_mₑ": {"at 7° from b": 4.0, "at 13° from a": 11, "at 9° from the normal to the ab plane": 28}, "hole_mass_within_layers_mₑ": 5.9, "hole_density_of_states_mass_mₑ": 9.4, "effective_density_of_valence_states_at_300_K_per_cm3": 7.3e+20, "valence_top_at": "near k = (0.03, 0.37, −0.57)", "distance_to_the_next_valence_band_of_its_spin_eV": 0.0}, "structure": {"cell": {"a": 9.008, "b": 9.078, "c": 9.195, "alpha": 107.22, "beta": 107.54, "gamma": 107.25}, "sites": [["Zr", "2i", 0.0258, 0.078, 0.2358], ["Zr", "2i", 0.099, 0.2939, 0.0335], ["Zr", "2i", 0.2958, 0.0324, 0.0966], ["I", "2i", 0.0769, 0.224, 0.6982], ["I", "2i", 0.144, 0.4455, 0.3738], ["I", "2i", 0.2337, 0.685, 0.0796], ["I", "2i", 0.3082, 0.9218, 0.769], ["I", "2i", 0.3745, 0.1466, 0.4476], ["I", "2i", 0.4634, 0.3831, 0.1543]], "relaxed_in": "r²SCAN+rVV10", "starting_structure": "a calculated one from the Materials Project"}, "ground_state": {"method": "r²SCAN+rVV10", "program": "dft", "energy_above_hull_meV_per_atom": 59, "magnetic_order": "antiferromagnetic", "kind_of_order_is_decided_in_this_method": false}, "notes_on_the_results": {"notes": ["HSE06 puts the valence top at zone-boundary point k = (0, 0.5, −0.5), so the holes' masses may differ from these.", "The remaining notes are on the crystal's structure and ground state.", "The crystal's relaxation began in space group R-3 with 18 atoms in the primitive cell, and didn't keep that symmetry.", "The crystal lies 59 meV per atom above another structure of this formula, a measured one (COD 1537359) in space group P2_1/m.", "Against the structure on which the magnetic orders were first compared, the lowest one's relaxation strains the crystal by up to 1.7% and shifts atoms by up to 0.34 Å."], "on_the_method": {"known_error": "We have no test on magnets or on bands as narrow as its electrons' and holes', whose masses depend strongly on the functional, and whose real carriers often hop as small polarons."}}, "run_times": {"this_property": ["r²SCAN+rVV10 single point with band energies, 6 runs (18 atoms, 4×4×4 k-mesh, spin-polarised): from 2.3 min (bands at 2 k-points) to 9.5 min (bands at 320 k-points) on 16 vCPUs (Intel Xeon), summing to 37 min.", "BoltzTraP2, band interpolation and Boltzmann transport (18 atoms, 14 bands, 574 irreducible k-points): 13 s on 4 vCPUs (Intel Xeon).", "Together these used 9.9 vCPU-hours."]}}